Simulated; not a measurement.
{"formula": "Na2Se", "space_group": "Fm-3m", "property": "relaxed structure and ground state", "method": {"name": "LAK", "program": "VASP 6.6.1", "in_general": "The crystal is relaxed with density functional theory in VASP, a plane-wave PAW code, using LAK, a meta-GGA functional, with spin. DFT starts from a learned potential's guess (PET-MAD or PET-OMat) where that lies near the starting structure, and from the starting structure too where the guess goes far. A few collinear magnetic orders are tried wherever a moment survives, and the relaxation keeps the starting symmetry unless such an order lowers it. All this is at 0 K, for perfectly ordered crystals, without zero-point energy, spin–orbit coupling, a Hubbard U or long-range dispersion forces. VASP gives the energies, forces and stresses, and our own optimiser moves the atoms and the cell, with the stress corrected for the finite cutoff."}, "structure": {"cell": {"a": 6.751}, "sites": [["Na", "8c", 0.25, 0.25, 0.25], ["Se", "4a", 0, 0, 0]], "relaxed_in": "LAK", "starting_structure": "a measured one from the Crystallography Open Database", "before_relaxation": {"space_group": "Fm-3m", "cell": {"a": 6.809}, "sites": [["Na", "8c", 0.25, 0.25, 0.25], ["Se", "4a", 0, 0, 0]]}}, "values": {"volume_Å3_per_atom": 25.64, "density_g_per_cm3": 2.7, "formation_energy_eV_per_atom": -1.257, "band_gap_eV": 2.96, "least_direct_gap_eV": 2.96, "magnetic_order": "none"}, "measured": ["Measured at an unlisted temperature: a = 6.809 Å (Zintl et al., Zeitschrift für Elektrochemie und angewandte physikalische Chemie 40, 588, 1934; COD 1011378). Cells that old were often given in kX units, and so may be 0.2% too short. The relaxed volume is 2.5% smaller."], "notes_on_the_results": {"notes": ["Relaxed Na₂Se: space group Fm-3m, 3 atoms in the primitive cell, 25.64 Å³ per atom, 2.70 g/cm³", "Neighbours: Na has 4 Se at 2.92 Å [NaSe₄ tetrahedron]. Se has 8 Na at 2.92 Å [SeNa₈ cube]. The shortest Na–Na distance is 3.38 Å.", "Formation energy: −1.257 eV per atom, from bcc Na (space group Im-3m) and trigonal Se (space group P3_121).", "Magnetism: no moments survive from a start with parallel spins.", "Band gap (LAK): 2.96 eV, direct, at Γ."]}, "run_times": {"this_calculation": ["VASP, LAK single point, 2 runs (3 atoms): 31 s (4×4×4 k-mesh, spin-polarised, light settings) and 56 s (7×7×7 k-mesh) on 4 vCPUs (Intel Xeon).", "The learned potential PET-OMat, finite-difference Hessian to precondition DFT's relaxation (3 atoms): 7 s on 4 vCPUs (AMD EPYC).", "VASP, LAK relaxation (3 atoms, 4×4×4 k-mesh, 3 steps): 97 s on 4 vCPUs (Intel Xeon).", "VASP, LAK single point with band energies (3 atoms, 5×5×5 k-mesh, bands at 56 k-points): 1.8 min on 4 vCPUs (Intel Xeon).", "Together these used 20 vCPU-minutes."]}}